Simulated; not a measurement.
{"formula": "Mn3NiRh4", "space_group": "Pmmm", "property": "optical response and colour of a metal", "method": {"name": "r²SCAN", "program": "dft", "known_error": "In our tests on 21 metals, its reflectance near 633 nm missed the measured one by 4 percentage points in the median, but by 19 to 28 in copper, TiN and AuAl₂, and in an earlier test by 38 in VN."}, "notes": ["The spectrum is that of independent particles, without local fields or spin–orbit coupling. The free electrons' damping isn't calculated, but taken as 0.1 eV. The transitions between bands are smeared by 0.1 eV, and their lifetimes, which would smooth peaks and dips, are left out.", "A reflectance is a flat surface's at normal incidence, and the colour is that of its mirror reflection in daylight. They and ε are means over polarisations. The film is free-standing and has that mean ε, and the sunlight is AM1.5G. The sphere is far smaller than the wavelength, and a value for a range is a mean over photon energy. The dip is the lowest clear local minimum from 390 to 750 nm, and its place is only rough.", "These are the figures of the magnetic order that is given, and can change much with that order. The plasma energy and colour can be far off if the moments are false.", "The lowest plasmon is taken as the first energy at which ε₁ rises through zero with an ε₂ under 2, or under 5 if that zero is sharp. The strongest peak of energy loss can lie far higher. Over 8 eV ε₁ often grazes zero, so the plasmon can be many eV wide, and another zero could have counted. Its energy hasn't been tested against measurement.", "The remaining notes are on the crystal's structure and ground state.", "A non-collinear magnetic order, of which none was calculated, may be lower.", "r²SCAN can give a metal moments that are too large, or that the real one lacks, and can choose the wrong order.", "r²SCAN's large moments on Mn made several metals' volumes over 5% too large in our tests."], "caution": "The crystal's structure or ground state is in some doubt; see the notes after the results.", "values": {"unscreened_plasma_energy_of_free_electrons_eV": 4.61, "least_unscreened_plasma_energy_over_polarisations_eV": 4.12, "polarisation_of_plasmon_and_onset": "along b", "lowest_plasmon_eV": 22.31, "interband_onset_eV": null, "reflectance_percent": {"450 nm": 65, "550 nm": 63, "633 nm": 61, "650 nm": 61}, "permittivity_at_633_nm": {"ε1": 0.6, "ε2": 32}, "dip_in_reflectance": {"wavelength_nm": 690, "reflectance_percent": 60}, "interband_ε2": {"0.5 eV": 102, "0.75 eV": 67, "1 eV": 51, "1.25 eV": 39, "1.5 eV": 32, "2 eV": 32, "3 eV": 23, "5 eV": 6.1}, "colour_CIELAB": {"L*": 83, "a*": -1, "b*": -2, "C*": 2}, "sunlight_absorbed_by_an_opaque_piece_percent": 33, "daylight_through_a_10_nm_film_percent": 12, "width_of_hyperbolic_range_eV": 0.0, "absorption_of_a_small_sphere_in_water_um2_per_um3": {"400 to 700 nm": 9.1, "700 to 1350 nm": 3.9}, "mean_interband_ε2_from_800_to_2500_nm": 54}, "structure": {"cell": {"a": 3.561, "b": 3.854, "c": 7.726}, "sites": [["Mn", "1a", 0, 0, 0], ["Mn", "2r", 0, 0.5, 0.258], ["Ni", "1c", 0, 0, 0.5], ["Rh", "1f", 0.5, 0.5, 0], ["Rh", "1h", 0.5, 0.5, 0.5], ["Rh", "2s", 0.5, 0, 0.2535]], "relaxed_in": "r²SCAN", "starting_structure": "a calculated one from the Alexandria database"}, "ground_state": {"method": "r²SCAN", "program": "dft", "energy_above_hull_meV_per_atom": 15, "magnetic_order": "ferrimagnetic", "kind_of_order_is_decided_in_this_method": false}, "notes_on_the_results": {"notes": ["The free electrons' plasma energy is 4.61 eV (4.6 along a, 5.0 along b and 4.1 along c). The plasmon is given for light polarised along b, where the crystal conducts best. That polarisation's ε₁ first rises through zero at 9.06 eV, but with an ε₂ of 2.0 that is too damped to count as a plasmon. With such a loss a zero counts only if its width is under a fifth of its energy, and this one's width is 8.14 eV. The lowest zero that is sharp, or has little loss, is the plasmon at 22.31 eV.", "For light polarised along b, the ε₂ of the transitions between bands is already over 1 at 0.3 eV, the lowest energy that is looked at, so no onset is given. A clear window, in which it stays under 1 just above the plasmon, is looked for only where the plasmon lies under 5 eV.", "At 633 nm, by axis, ε is 5.3 + 34i along a, −0.40 + 28i along b and −3.1 + 33i along c. Depending on the polarisation, it reflects 60% along a, 59% along b and 63% along c, a contrast of 3 points by the unrounded values.", "The absorption of a small sphere of it in water has no strong, clear peak between 0.5 and 5 eV, but rises to 83 μm² per μm³ by 5 eV. The sphere's plasmon needs ε₁ near −3.5 and a small ε₂.", "From 1.59 eV to 2.26 eV, ε₁ is negative for one polarisation and positive for another. But to count as hyperbolic it has to be larger in size than ε₂ in both, and no such range is 0.05 eV wide. Within that stretch it comes nearest at 1.70 eV, where ε is 4.0 + 28i along a, −3.7 + 28i along b and −4.5 + 33i along c.", "The remaining notes are on the crystal's structure and ground state.", "The magnetic order is undecided, since the lowest states are too close to rank with confidence."]}, "run_times": {"this_property": ["r²SCAN single point with independent-particle optics (8 atoms, 768 k-points, 145 bands, k·p interpolation between the k-points, spin-polarised): 1.7 min on 16 vCPUs (Intel Xeon)."]}}